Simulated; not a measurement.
{"material": "LaPt₅ on AlGaN₂(10-10)", "family": "contacts to nitride semiconductors", "design": {"semiconductor": "AlGaN2", "face": "(10-10)", "contact": "LaPt5"}, "name": "LaPt₅ on AlGaN₂(10-10)", "semiconductor": "AlGaN2", "semiconductor_face": "(10-10)", "contact": "LaPt5", "contact_structure": "relaxed from COD 1523073", "contact_space_group": "P6/mmm", "spin": "none, so any magnetic order is left out", "terminating_element": null, "segregated_element": null, "method": "Periodic cells of alternating semiconductor and contact, each with two interfaces and its own orientation of the contact, which takes the strain. The learned potential PET-MAD chose each cell's endings and arrangement. Our DFT code then relaxed all but the semiconductor's middle in r²SCAN (PAW, 480 eV). A barrier joins r²SCAN's Fermi level to the bulk's HSE06 band edges through the electrostatic potential in that middle, with spin–orbit coupling in the valence edge. It is the named face's, and the interface energy is the mean of that face's and the opposite one's. The interface energy is against the bulk semiconductor and the strained contact, whose strain energy is the learned potential's, at the chemical potentials given, which are in the middle of any range that is left free, and against the pure element for any added atoms. That with no reservoir has each cell at the potentials that favour it least, of those that the two crystals allow with the difference between the two mixed elements held as given. A relaxation has settled once its forces are under 0.12 eV/Å and the next step promises under 0.03 eV, or once they are under 0.35 eV/Å and two steps have gained under 0.03 eV.", "check_against_measurements": {"summary": "This method failed its comparison with measurements on such contacts. Against published electron barriers of 13 contacts on GaN and AlN, it was 1.16 eV off (root mean square), though studies of n-type and p-type layers differ by more than that among themselves. Within one study, the difference between two contacts was 1.00 eV off, which is worse than the 0.42 eV of predicting none. AlGaN₂, BN, most compounds and interface energies are unchecked. That comparison came before the search was made to favour stoichiometric faces, and a rerun of most of its cases was still worse than predicting none. The calculated gaps of GaN and AlN are 3.15 and 5.61 eV, against a measured 3.43 (Liu et al., MRS Proceedings) and 6.02 (Physical Review B 82, 075208, 2010). So these values are this method's, and aren't known to be a real contact's.", "properties": {}}, "notes": ["this face is nonpolar, but the ordered crystal's two sides differ, so the barrier is one side's, and is rough, as the potential's slope in the semiconductor's middle is followed in a straight line to the face", "every interface is clean and at 0 K; the search lets the outer 3 to 4 Å of each crystal mix, which for a reactive metal can take up most or all of the contact, as that may be only 11 Å thick", "the search is short and can miss the lowest arrangement, and the barriers have no image lowering or band bending", "the k-mesh is shifted to leave out the zone's centre, so states at a band's very edge aren't sampled; a negative barrier means that the Fermi level lies in the band, and its size is rough", "VASP supplied the band edges' small steps from the k-mesh to the true extrema, and the spin–orbit shift", "the two mixed elements' chemical potentials differ as the energies of formation of AlN and GaN do, or as nearly as the contact allows", "in choosing the cells, any more or less N than a stoichiometric face has was priced at whichever end of the semiconductor's range of chemical potentials favours it least", "AlGaN₂ is an ordered crystal, which stands for the alloy with equal parts"], "electron_barrier_eV": 2.36, "hole_barrier_eV": 1.83, "hse06_band_gap_eV": 4.18, "interface_energy_J_per_m2": 1.25, "interface_energy_with_no_reservoir_J_per_m2": 1.9, "values_are": "means over the cells", "cells_without_a_result": 0, "barrier_standard_error_eV": 0.19, "barrier_standard_error_is": "from the 0.27 eV by which such a contact's cells usually scatter", "chemical_potentials_against_the_elements_eV": {"Al": -2.6, "Ga": -0.65, "N": -0.65, "La": -2.51, "Pt": -0.5}, "cells": [{"contact_face": "(0001)", "contact_strains_percent": [0.4, -6.1], "area_angstrom2": 48.1, "formula": "Al27Ga27La8N54Pt34", "electron_barrier_eV": 2.27, "hole_barrier_eV": 1.92, "interface_energy_J_per_m2": 1.43, "rough_electron_barrier_at_the_opposite_face_eV": 2.18, "k_mesh": [6, 4, 1], "largest_force_eV_per_angstrom": 0.078, "relaxation_settled": true, "thickest_mixed_layer_angstrom": 0.0, "contact_atoms": 42, "contact_atoms_over_3.6_angstrom_from_the_semiconductors": 30, "structure_from_the_learned_potential": {"lattice_angstrom": [[0.0, 5.098, 0.0], [-9.436, 0.0, 0.0], [1.564, 2.504, 40.626]], "species": ["Pt", "Pt", "Pt", "Pt", "Pt", "Pt", "La", "La", "Pt", "Pt", "Pt", "Pt", "N", "N", "N", "Al", "Al", "Al", "N", "Ga", "Ga", "Ga", "N", "N", "Al", "N", "N", "N", "Al", "Al", "N", "N", "Ga", "Ga", "Ga", "N", "Al", "N", "Al", "N", "Al", "N", "Ga", "N", "Ga", "N", "Ga", "N", "Al", "N", "Al", "N", "Al", "N", "Ga", "N", "Ga", "N", "Ga", "N", "Al", "N", "Al", "N", "Al", "N", "Ga", "N", "Ga", "N", "Ga", "N", "Al", "N", "Al", "N", "Al", "N", "Ga", "N", "Ga", "N", "Ga", "N", "Al", "N", "Al", "N", "Al", "N", "Ga", "N", "Ga", "N", "Ga", "N", "Al", "N", "Al", "Al", "N", "N", "N", "N", "Ga", "Ga", "N", "Ga", "N", "N", "Al", "Al", "Al", "N", "N", "N", "N", "Ga", "Ga", "Ga", "Pt", "Pt", "Pt", "Pt", "La", "La", "Pt", "Pt", "Pt", "Pt", "Pt", "Pt", "La", "La", "Pt", "Pt", "Pt", "Pt", "Pt", "Pt", "Pt", "Pt", "Pt", "Pt", "La", "La", "Pt", "Pt", "Pt", "Pt"], "cartesian_positions_angstrom": [[-4.71, 3.067, -15.818], [-9.428, 0.503, -15.782], [-7.065, 1.781, -15.802], [-2.354, 1.781, -15.801], [-7.084, 4.323, -15.795], [-2.336, 4.324, -15.795], [-4.716, 0.544, -14.089], [-9.434, 2.993, -13.757], [-7.709, 0.482, -13.437], [-1.718, 0.481, -13.435], [-3.05, 3.041, -13.419], [-6.388, 3.037, -13.414], [-9.437, 3.256, -11.349], [-3.122, 3.221, -11.338], [-6.316, 3.222, -11.337], [-9.437, 5.123, -11.311], [-6.419, 5.087, -11.274], [-3.018, 5.086, -11.275], [-4.719, 0.576, -10.587], [-4.718, 2.543, -10.535], [-1.533, 2.567, -10.457], [-7.905, 2.567, -10.456], [-1.533, 0.626, -10.344], [-7.904, 0.626, -10.344], [-4.718, 5.094, -8.666], [-4.719, 3.199, -8.69], [-1.573, 3.215, -8.617], [-7.865, 3.215, -8.617], [-1.56, 5.1, -8.56], [-7.876, 5.101, -8.56], [-3.166, 0.58, -7.733], [-6.27, 0.581, -7.733], [-3.154, 2.55, -7.737], [-6.283, 2.55, -7.737], [-0.0, 2.55, -7.706], [-9.436, 0.588, -7.672], [-6.283, 0.008, -5.903], [-6.288, 3.208, -5.915], [-3.152, 0.008, -5.903], [-3.149, 3.208, -5.915], [-9.436, 0.006, -5.873], [-9.437, 3.213, -5.894], [-7.864, 2.55, -4.994], [-7.864, 0.584, -4.994], [-4.718, 2.55, -4.994], [-4.718, 0.584, -4.994], [-1.573, 2.55, -4.994], [-1.573, 0.584, -4.994], [-4.718, 0.012, -3.178], [-4.718, 3.217, -3.178], [-1.573, 0.012, -3.178], [-1.573, 3.217, -3.178], [-7.864, 0.012, -3.178], [-7.864, 3.217, -3.178], [-6.291, 2.55, -2.27], [-6.291, 0.584, -2.27], [-3.145, 2.55, -2.27], [-3.145, 0.584, -2.27], [-9.436, 2.55, -2.27], [-9.436, 0.584, -2.27], [-3.145, 0.012, -0.454], [-3.145, 3.217, -0.454], [-9.436, 0.012, -0.454], [-9.436, 3.217, -0.454], [-6.291, 0.012, -0.454], [-6.291, 3.217, -0.454], [-4.718, 2.55, 0.454], [-4.718, 0.584, 0.454], [-1.573, 2.55, 0.454], [-1.573, 0.584, 0.454], [-7.864, 2.55, 0.454], [-7.864, 0.584, 0.454], [-1.573, 0.012, 2.27], [-1.573, 3.217, 2.27], [-7.864, 0.012, 2.27], [-7.864, 3.217, 2.27], [-4.718, 0.012, 2.27], [-4.718, 3.217, 2.27], [-3.145, 2.55, 3.178], [-3.145, 0.584, 3.178], [-9.436, 2.55, 3.178], [-9.436, 0.584, 3.178], [-6.291, 2.55, 3.178], [-6.291, 0.584, 3.178], [-9.436, 0.012, 4.994], [-9.436, 3.217, 4.994], [-6.291, 0.012, 4.994], [-6.291, 3.217, 4.994], [-3.145, 0.012, 4.994], [-3.145, 3.217, 4.994], [-1.579, 2.553, 5.911], [-1.578, 0.587, 5.907], [-7.863, 2.548, 5.879], [-7.864, 0.591, 5.886], [-4.711, 2.553, 5.91], [-4.714, 0.587, 5.907], [-7.863, 5.118, 7.695], [-7.863, 3.226, 7.68], [-4.708, 5.116, 7.726], [-1.581, 5.116, 7.726], [-4.696, 3.217, 7.741], [-1.594, 3.217, 7.742], [-6.29, 0.599, 8.591], [-0.001, 0.599, 8.592], [-6.304, 2.55, 8.576], [-9.421, 2.55, 8.578], [-3.146, 0.578, 8.67], [-3.145, 2.546, 8.689], [-6.332, 3.265, 10.365], [-9.391, 3.264, 10.368], [-6.327, 5.142, 10.419], [-9.398, 5.141, 10.421], [-3.144, 5.117, 10.513], [-3.144, 3.217, 10.607], [-7.863, 0.65, 11.268], [-1.544, 0.623, 11.277], [-4.747, 0.623, 11.277], [-4.845, 2.557, 11.318], [-1.443, 2.556, 11.318], [-7.86, 2.588, 11.374], [-4.787, 0.433, 13.373], [-1.508, 0.439, 13.375], [-6.175, 2.999, 13.466], [-0.116, 2.998, 13.466], [-7.864, 0.415, 13.686], [-3.147, 3.046, 14.025], [-3.142, 0.477, 15.778], [-7.86, 3.013, 15.763], [-5.489, 4.287, 15.78], [-5.511, 1.728, 15.775], [-0.795, 4.287, 15.78], [-0.772, 1.729, 15.775], [-7.864, 0.469, 18.058], [-3.146, 3.027, 18.132], [-9.435, 3.018, 18.037], [-4.719, 0.481, 18.042], [-6.287, 3.019, 18.037], [-1.568, 0.482, 18.042], [-0.77, 1.74, 20.299], [-5.5, 4.289, 20.299], [-5.517, 1.739, 20.3], [-0.787, 4.289, 20.3], [-7.861, 3.025, 20.299], [-3.143, 0.473, 20.301], [-7.866, 0.469, 22.524], [-3.148, 3.029, 22.441], [-9.437, 3.018, 22.566], [-4.725, 0.482, 22.557], [-6.29, 3.019, 22.565], [-1.565, 0.484, 22.558]]}, "structure_relaxed_in_r2scan": {"lattice_angstrom": [[0.0, 5.098, 0.0], [-9.436, 0.0, 0.0], [1.571, 2.486, 40.65]], "species": ["Pt", "Pt", "Pt", "Pt", "Pt", "Pt", "La", "La", "Pt", "Pt", "Pt", "Pt", "N", "N", "N", "Al", "Al", "Al", "N", "Ga", "Ga", "Ga", "N", "N", "Al", "N", "N", "N", "Al", "Al", "N", "N", "Ga", "Ga", "Ga", "N", "Al", "N", "Al", "N", "Al", "N", "Ga", "N", "Ga", "N", "Ga", "N", "Al", "N", "Al", "N", "Al", "N", "Ga", "N", "Ga", "N", "Ga", "N", "Al", "N", "Al", "N", "Al", "N", "Ga", "N", "Ga", "N", "Ga", "N", "Al", "N", "Al", "N", "Al", "N", "Ga", "N", "Ga", "N", "Ga", "N", "Al", "N", "Al", "N", "Al", "N", "Ga", "N", "Ga", "N", "Ga", "N", "Al", "N", "Al", "Al", "N", "N", "N", "N", "Ga", "Ga", "N", "Ga", "N", "N", "Al", "Al", "Al", "N", "N", "N", "N", "Ga", "Ga", "Ga", "Pt", "Pt", "Pt", "Pt", "La", "La", "Pt", "Pt", "Pt", "Pt", "Pt", "Pt", "La", "La", "Pt", "Pt", "Pt", "Pt", "Pt", "Pt", "Pt", "Pt", "Pt", "Pt", "La", "La", "Pt", "Pt", "Pt", "Pt"], "cartesian_positions_angstrom": [[-4.716, 3.091, -15.848], [-9.434, 0.532, -15.828], [-7.07, 1.812, -15.816], [-2.36, 1.812, -15.815], [-7.075, 4.356, -15.808], [-2.356, 4.356, -15.807], [-4.716, 0.57, -14.115], [-9.435, 3.035, -13.754], [-7.762, 0.506, -13.462], [-1.668, 0.506, -13.46], [-3.041, 3.055, -13.408], [-6.394, 3.055, -13.408], [-9.436, 3.254, -11.343], [-3.117, 3.227, -11.332], [-6.318, 3.227, -11.331], [-9.436, 5.13, -11.298], [-6.436, 5.088, -11.301], [-2.998, 5.088, -11.301], [-4.717, 0.579, -10.613], [-4.718, 2.547, -10.541], [-1.537, 2.565, -10.449], [-7.899, 2.565, -10.449], [-1.531, 0.622, -10.325], [-7.904, 0.622, -10.326], [-4.718, 5.095, -8.682], [-4.718, 3.199, -8.69], [-1.572, 3.214, -8.609], [-7.864, 3.214, -8.609], [-1.56, 5.1, -8.556], [-7.876, 5.1, -8.556], [-3.17, 0.58, -7.732], [-6.266, 0.58, -7.732], [-3.155, 2.547, -7.737], [-6.281, 2.547, -7.737], [0.0, 2.547, -7.704], [-9.436, 0.588, -7.663], [-6.282, 0.008, -5.904], [-6.287, 3.209, -5.914], [-3.154, 0.008, -5.904], [-3.15, 3.209, -5.914], [-9.436, 0.005, -5.872], [-9.436, 3.213, -5.89], [-7.864, 2.55, -4.994], [-7.864, 0.584, -4.994], [-4.718, 2.55, -4.994], [-4.718, 0.584, -4.994], [-1.573, 2.55, -4.994], [-1.573, 0.584, -4.994], [-4.718, 0.012, -3.178], [-4.718, 3.217, -3.178], [-1.573, 0.012, -3.178], [-1.573, 3.217, -3.178], [-7.864, 0.012, -3.178], [-7.864, 3.217, -3.178], [-6.291, 2.55, -2.27], [-6.291, 0.584, -2.27], [-3.145, 2.55, -2.27], [-3.145, 0.584, -2.27], [-9.436, 2.55, -2.27], [-9.436, 0.584, -2.27], [-3.145, 0.012, -0.454], [-3.145, 3.217, -0.454], [-9.436, 0.012, -0.454], [-9.436, 3.217, -0.454], [-6.291, 0.012, -0.454], [-6.291, 3.217, -0.454], [-4.718, 2.55, 0.454], [-4.718, 0.584, 0.454], [-1.573, 2.55, 0.454], [-1.573, 0.584, 0.454], [-7.864, 2.55, 0.454], [-7.864, 0.584, 0.454], [-1.573, 0.012, 2.27], [-1.573, 3.217, 2.27], [-7.864, 0.012, 2.27], [-7.864, 3.217, 2.27], [-4.718, 0.012, 2.27], [-4.718, 3.217, 2.27], [-3.145, 2.55, 3.178], [-3.145, 0.584, 3.178], [-9.436, 2.55, 3.178], [-9.436, 0.584, 3.178], [-6.291, 2.55, 3.178], [-6.291, 0.584, 3.178], [-9.436, 0.012, 4.994], [-9.436, 3.217, 4.994], [-6.291, 0.012, 4.994], [-6.291, 3.217, 4.994], [-3.145, 0.012, 4.994], [-3.145, 3.217, 4.994], [-1.581, 2.55, 5.91], [-1.577, 0.586, 5.906], [-7.864, 2.544, 5.875], [-7.864, 0.59, 5.881], [-4.71, 2.55, 5.91], [-4.713, 0.586, 5.906], [-7.863, 5.11, 7.689], [-7.863, 3.22, 7.673], [-4.709, 5.108, 7.725], [-1.582, 5.108, 7.725], [-4.69, 3.21, 7.744], [-1.6, 3.21, 7.744], [-6.291, 0.591, 8.581], [0.001, 0.591, 8.581], [-6.304, 2.538, 8.571], [-9.422, 2.538, 8.571], [-3.145, 0.574, 8.665], [-3.145, 2.537, 8.705], [-6.332, 3.254, 10.35], [-9.394, 3.254, 10.35], [-6.328, 5.13, 10.409], [-9.399, 5.13, 10.409], [-3.145, 5.111, 10.508], [-3.145, 3.211, 10.64], [-7.863, 0.643, 11.258], [-1.541, 0.621, 11.248], [-4.75, 0.621, 11.248], [-4.859, 2.545, 11.343], [-1.432, 2.545, 11.343], [-7.863, 2.592, 11.368], [-4.8, 0.451, 13.344], [-1.49, 0.451, 13.344], [-6.236, 3.009, 13.469], [-0.054, 3.009, 13.468], [-7.863, 0.438, 13.687], [-3.145, 3.071, 14.051], [-3.145, 0.492, 15.795], [-7.863, 3.029, 15.796], [-5.491, 4.305, 15.769], [-5.501, 1.75, 15.77], [-0.799, 4.305, 15.769], [-0.788, 1.749, 15.769], [-7.863, 0.479, 18.081], [-3.145, 3.044, 18.145], [-9.449, 3.028, 18.046], [-4.763, 0.498, 18.04], [-6.277, 3.028, 18.046], [-1.526, 0.498, 18.04], [-0.773, 1.748, 20.301], [-5.467, 4.287, 20.305], [-5.517, 1.748, 20.301], [-0.822, 4.287, 20.305], [-7.863, 3.061, 20.305], [-3.145, 0.499, 20.309], [-7.863, 0.474, 22.522], [-3.145, 3.047, 22.455], [-9.449, 3.022, 22.563], [-4.767, 0.502, 22.566], [-6.277, 3.022, 22.563], [-1.522, 0.502, 22.567]]}}, {"contact_face": "(10-10)", "contact_strains_percent": [-4.5, -6.1], "area_angstrom2": 64.1, "formula": "Al36Ga36La12N72Pt47", "electron_barrier_eV": 2.45, "hole_barrier_eV": 1.74, "interface_energy_J_per_m2": 1.06, "rough_electron_barrier_at_the_opposite_face_eV": 2.38, "k_mesh": [6, 2, 1], "largest_force_eV_per_angstrom": 0.086, "relaxation_settled": true, "thickest_mixed_layer_angstrom": 0.0, "contact_atoms": 59, "contact_atoms_over_3.6_angstrom_from_the_semiconductors": 47, "structure_from_the_learned_potential": {"lattice_angstrom": [[0.0, 5.098, 0.0], [-12.582, 0.0, 0.0], [-5.805, -0.063, 42.341]], "species": ["Pt", "Pt", "Pt", "Pt", "Pt", "Pt", "Pt", "Pt", "Pt", "Pt", "La", "Pt", "La", "Pt", "La", "N", "N", "N", "N", "Al", "Al", "Al", "Al", "Ga", "Ga", "Ga", "N", "N", "N", "Ga", "N", "Al", "Al", "Al", "N", "N", "N", "N", "Al", "N", "N", "Ga", "Ga", "N", "N", "Ga", "Ga", "Al", "N", "Al", "N", "Al", "N", "Al", "N", "Ga", "N", "Ga", "N", "Ga", "N", "Ga", "N", "Al", "N", "Al", "N", "Al", "N", "Al", "N", "Ga", "N", "Ga", "N", "Ga", "N", "Ga", "N", "Al", "N", "Al", "N", "Al", "N", "Al", "N", "Ga", "N", "Ga", "N", "Ga", "N", "Ga", "N", "Al", "N", "Al", "N", "Al", "N", "Al", "N", "Ga", "N", "Ga", "N", "Ga", "N", "Ga", "N", "Al", "N", "Al", "N", "Al", "N", "Al", "N", "Ga", "N", "Ga", "N", "Ga", "N", "Ga", "N", "Al", "Al", "Al", "Al", "N", "N", "N", "N", "N", "N", "Ga", "N", "N", "Ga", "Ga", "Ga", "N", "Al", "Al", "Al", "Al", "N", "N", "N", "N", "N", "N", "N", "Ga", "Ga", "Ga", "Ga", "La", "Pt", "La", "La", "Pt", "Pt", "Pt", "Pt", "Pt", "Pt", "Pt", "Pt", "Pt", "Pt", "Pt", "Pt", "Pt", "La", "La", "La", "Pt", "Pt", "Pt", "Pt", "Pt", "Pt", "Pt", "Pt", "Pt", "Pt", "Pt", "Pt", "Pt", "Pt", "Pt", "La", "La", "La", "Pt", "Pt", "Pt", "Pt", "Pt", "Pt"], "cartesian_positions_angstrom": [[-4.686, 4.241, -16.382], [-0.488, 3.985, -16.115], [-8.886, 3.939, -16.038], [-8.864, 1.372, -16.384], [-0.507, 1.418, -16.349], [-4.689, 1.687, -15.938], [-2.613, 0.227, -15.236], [-6.761, 0.22, -15.24], [-10.977, 0.254, -15.238], [-8.897, 0.401, -13.684], [-2.471, 2.795, -13.653], [-0.478, 0.38, -13.699], [-6.872, 2.788, -13.666], [-4.692, 0.336, -13.483], [-10.976, 2.825, -13.469], [-9.473, 3.187, -11.431], [-12.551, 3.18, -11.441], [-6.311, 3.225, -11.373], [-3.123, 3.222, -11.377], [-9.397, 5.078, -11.32], [-3.233, 5.09, -11.315], [-0.039, 5.072, -11.327], [-6.206, 5.092, -11.314], [-4.717, 2.573, -10.493], [-1.541, 2.556, -10.475], [-7.896, 2.56, -10.48], [-7.817, 0.598, -10.454], [-11.01, 0.585, -10.456], [-1.62, 0.593, -10.459], [-11.013, 2.545, -10.413], [-4.719, 0.628, -10.344], [-7.849, 5.105, -8.62], [-11.009, 5.105, -8.623], [-1.586, 5.105, -8.623], [-1.566, 3.21, -8.644], [-7.873, 3.21, -8.646], [-4.718, 3.215, -8.637], [-11.01, 3.211, -8.615], [-4.718, 5.105, -8.565], [-9.434, 0.582, -7.727], [-0.004, 0.581, -7.727], [-3.146, 2.55, -7.729], [-6.292, 2.551, -7.731], [-6.298, 0.586, -7.698], [-3.138, 0.585, -7.699], [-0.007, 2.547, -7.715], [-9.43, 2.548, -7.716], [-6.293, 0.008, -5.89], [-6.292, 3.21, -5.908], [-3.142, 0.008, -5.891], [-3.145, 3.21, -5.908], [-12.582, 0.01, -5.903], [-12.582, 3.212, -5.904], [-9.434, 0.01, -5.902], [-9.437, 3.212, -5.904], [-7.864, 2.55, -4.994], [-7.864, 0.584, -4.994], [-4.718, 2.55, -4.994], [-4.718, 0.584, -4.994], [-1.573, 2.55, -4.994], [-1.573, 0.584, -4.994], [-11.009, 2.55, -4.994], [-11.009, 0.584, -4.994], [-4.718, 0.012, -3.178], [-4.718, 3.217, -3.178], [-1.573, 0.012, -3.178], [-1.573, 3.217, -3.178], [-11.009, 0.012, -3.178], [-11.009, 3.217, -3.178], [-7.864, 0.012, -3.178], [-7.864, 3.217, -3.178], [-6.291, 2.55, -2.27], [-6.291, 0.584, -2.27], [-3.145, 2.55, -2.27], [-3.145, 0.584, -2.27], [-12.582, 2.55, -2.27], [-12.582, 0.584, -2.27], [-9.436, 2.55, -2.27], [-9.436, 0.584, -2.27], [-3.145, 0.012, -0.454], [-3.145, 3.217, -0.454], [-12.582, 0.012, -0.454], [-12.582, 3.217, -0.454], [-9.436, 0.012, -0.454], [-9.436, 3.217, -0.454], [-6.291, 0.012, -0.454], [-6.291, 3.217, -0.454], [-4.718, 2.55, 0.454], [-4.718, 0.584, 0.454], [-1.573, 2.55, 0.454], [-1.573, 0.584, 0.454], [-11.009, 2.55, 0.454], [-11.009, 0.584, 0.454], [-7.864, 2.55, 0.454], [-7.864, 0.584, 0.454], [-1.573, 0.012, 2.27], [-1.573, 3.217, 2.27], [-11.009, 0.012, 2.27], [-11.009, 3.217, 2.27], [-7.864, 0.012, 2.27], [-7.864, 3.217, 2.27], [-4.718, 0.012, 2.27], [-4.718, 3.217, 2.27], [-3.145, 2.55, 3.178], [-3.145, 0.584, 3.178], [-12.582, 2.55, 3.178], [-12.582, 0.584, 3.178], [-9.436, 2.55, 3.178], [-9.436, 0.584, 3.178], [-6.291, 2.55, 3.178], [-6.291, 0.584, 3.178], [-12.582, 0.012, 4.994], [-12.582, 3.217, 4.994], [-9.436, 0.012, 4.994], [-9.436, 3.217, 4.994], [-6.291, 0.012, 4.994], [-6.291, 3.217, 4.994], [-3.145, 0.012, 4.994], [-3.145, 3.217, 4.994], [-1.574, 2.556, 5.912], [-1.573, 0.59, 5.893], [-11.007, 2.555, 5.912], [-11.009, 0.59, 5.893], [-7.869, 2.552, 5.899], [-7.866, 0.589, 5.895], [-4.712, 2.552, 5.899], [-4.717, 0.59, 5.895], [-11.01, 5.118, 7.702], [-1.571, 5.118, 7.703], [-7.867, 5.12, 7.711], [-4.713, 5.119, 7.712], [-4.698, 3.223, 7.716], [-7.883, 3.223, 7.715], [-11.003, 3.22, 7.738], [-1.578, 3.221, 7.739], [-12.582, 0.598, 8.592], [-6.291, 0.599, 8.593], [-6.29, 2.55, 8.57], [-9.448, 0.593, 8.605], [-3.134, 0.595, 8.606], [0.001, 2.559, 8.65], [-9.434, 2.558, 8.668], [-3.146, 2.56, 8.669], [-6.291, 3.259, 10.352], [-12.579, 5.115, 10.39], [-9.475, 5.128, 10.413], [-3.102, 5.132, 10.416], [-6.29, 5.137, 10.432], [0.002, 3.225, 10.472], [-9.418, 3.228, 10.537], [-3.163, 3.231, 10.538], [-4.693, 0.619, 11.263], [-7.889, 0.617, 11.268], [-1.553, 0.579, 11.349], [-11.024, 0.573, 11.35], [-7.777, 2.55, 11.356], [-4.805, 2.55, 11.355], [-11.015, 2.54, 11.443], [-1.563, 2.547, 11.443], [-0.009, 0.255, 13.452], [-6.292, 2.88, 13.448], [-8.59, 0.156, 13.518], [-4.024, 0.142, 13.521], [-11.153, 2.83, 13.898], [-1.417, 2.844, 13.896], [-8.536, 2.706, 14.948], [-4.047, 2.699, 14.944], [-6.293, 3.903, 16.02], [-2.079, 3.852, 16.307], [-10.505, 3.922, 16.256], [-6.29, 1.376, 15.75], [-10.563, 1.415, 16.1], [-2.027, 1.346, 16.018], [-0.008, 0.131, 16.986], [-4.221, 0.205, 16.862], [-8.359, 0.213, 16.86], [-0.003, 2.695, 18.601], [-4.234, 2.72, 18.519], [-8.362, 2.725, 18.515], [-10.462, 0.208, 18.591], [-2.133, 0.157, 18.592], [-6.292, 0.146, 18.521], [-0.009, 0.164, 20.218], [-4.212, 0.184, 20.202], [-8.374, 0.183, 20.196], [-10.48, 3.849, 20.9], [-2.112, 4.161, 21.299], [-6.296, 3.865, 20.931], [-10.488, 1.303, 21.27], [-2.105, 1.611, 20.896], [-6.295, 1.316, 21.267], [-0.004, 2.734, 21.975], [-4.196, 2.722, 21.976], [-8.396, 2.724, 21.979], [-0.004, 0.18, 23.627], [-4.206, 0.164, 23.625], [-8.394, 0.172, 23.63], [-10.495, 2.713, 23.622], [-2.101, 2.717, 23.616], [-6.297, 2.768, 23.613], [0.004, 2.733, 25.275], [-4.195, 2.706, 25.284], [-8.411, 2.726, 25.271]]}, "structure_relaxed_in_r2scan": {"lattice_angstrom": [[0.0, 5.098, 0.0], [-12.582, 0.0, 0.0], [-5.806, -0.084, 42.421]], "species": ["Pt", "Pt", "Pt", "Pt", "Pt", "Pt", "Pt", "Pt", "Pt", "Pt", "La", "Pt", "La", "Pt", "La", "N", "N", "N", "N", "Al", "Al", "Al", "Al", "Ga", "Ga", "Ga", "N", "N", "N", "Ga", "N", "Al", "Al", "Al", "N", "N", "N", "N", "Al", "N", "N", "Ga", "Ga", "N", "N", "Ga", "Ga", "Al", "N", "Al", "N", "Al", "N", "Al", "N", "Ga", "N", "Ga", "N", "Ga", "N", "Ga", "N", "Al", "N", "Al", "N", "Al", "N", "Al", "N", "Ga", "N", "Ga", "N", "Ga", "N", "Ga", "N", "Al", "N", "Al", "N", "Al", "N", "Al", "N", "Ga", "N", "Ga", "N", "Ga", "N", "Ga", "N", "Al", "N", "Al", "N", "Al", "N", "Al", "N", "Ga", "N", "Ga", "N", "Ga", "N", "Ga", "N", "Al", "N", "Al", "N", "Al", "N", "Al", "N", "Ga", "N", "Ga", "N", "Ga", "N", "Ga", "N", "Al", "Al", "Al", "Al", "N", "N", "N", "N", "N", "N", "Ga", "N", "N", "Ga", "Ga", "Ga", "N", "Al", "Al", "Al", "Al", "N", "N", "N", "N", "N", "N", "N", "Ga", "Ga", "Ga", "Ga", "La", "Pt", "La", "La", "Pt", "Pt", "Pt", "Pt", "Pt", "Pt", "Pt", "Pt", "Pt", "Pt", "Pt", "Pt", "Pt", "La", "La", "La", "Pt", "Pt", "Pt", "Pt", "Pt", "Pt", "Pt", "Pt", "Pt", "Pt", "Pt", "Pt", "Pt", "Pt", "Pt", "La", "La", "La", "Pt", "Pt", "Pt", "Pt", "Pt", "Pt"], "cartesian_positions_angstrom": [[-4.693, 4.291, -16.466], [-0.483, 3.979, -16.108], [-8.89, 3.923, -16.026], [-8.868, 1.347, -16.445], [-0.512, 1.4, -16.417], [-4.691, 1.726, -15.988], [-2.628, 0.242, -15.243], [-6.756, 0.24, -15.238], [-10.977, 0.29, -15.213], [-8.891, 0.426, -13.705], [-2.548, 2.826, -13.676], [-0.489, 0.411, -13.724], [-6.803, 2.82, -13.685], [-4.691, 0.365, -13.488], [-10.979, 2.833, -13.454], [-9.479, 3.197, -11.413], [-12.542, 3.188, -11.421], [-6.31, 3.222, -11.37], [-3.123, 3.217, -11.375], [-9.39, 5.082, -11.328], [-3.246, 5.093, -11.301], [-0.043, 5.076, -11.339], [-6.19, 5.096, -11.3], [-4.716, 2.566, -10.485], [-1.538, 2.553, -10.483], [-7.896, 2.558, -10.486], [-7.815, 0.592, -10.443], [-11.009, 0.579, -10.46], [-1.619, 0.588, -10.448], [-11.012, 2.543, -10.406], [-4.717, 0.621, -10.308], [-7.85, 5.102, -8.622], [-11.009, 5.102, -8.629], [-1.586, 5.101, -8.625], [-1.566, 3.206, -8.642], [-7.87, 3.208, -8.642], [-4.717, 3.212, -8.627], [-11.01, 3.21, -8.608], [-4.718, 5.1, -8.55], [-9.435, 0.582, -7.726], [-0.002, 0.582, -7.727], [-3.144, 2.545, -7.73], [-6.292, 2.546, -7.73], [-6.301, 0.584, -7.688], [-3.134, 0.584, -7.689], [-0.009, 2.545, -7.716], [-9.427, 2.546, -7.718], [-6.294, 0.006, -5.888], [-6.292, 3.21, -5.904], [-3.142, 0.006, -5.889], [-3.144, 3.21, -5.904], [-12.583, 0.009, -5.905], [-12.582, 3.211, -5.902], [-9.435, 0.009, -5.905], [-9.436, 3.211, -5.902], [-7.864, 2.55, -4.994], [-7.864, 0.584, -4.994], [-4.718, 2.55, -4.994], [-4.718, 0.584, -4.994], [-1.573, 2.55, -4.994], [-1.573, 0.584, -4.994], [-11.009, 2.55, -4.994], [-11.009, 0.584, -4.994], [-4.718, 0.012, -3.178], [-4.718, 3.217, -3.178], [-1.573, 0.012, -3.178], [-1.573, 3.217, -3.178], [-11.009, 0.012, -3.178], [-11.009, 3.217, -3.178], [-7.864, 0.012, -3.178], [-7.864, 3.217, -3.178], [-6.291, 2.55, -2.27], [-6.291, 0.584, -2.27], [-3.145, 2.55, -2.27], [-3.145, 0.584, -2.27], [-12.582, 2.55, -2.27], [-12.582, 0.584, -2.27], [-9.436, 2.55, -2.27], [-9.436, 0.584, -2.27], [-3.145, 0.012, -0.454], [-3.145, 3.217, -0.454], [-12.582, 0.012, -0.454], [-12.582, 3.217, -0.454], [-9.436, 0.012, -0.454], [-9.436, 3.217, -0.454], [-6.291, 0.012, -0.454], [-6.291, 3.217, -0.454], [-4.718, 2.55, 0.454], [-4.718, 0.584, 0.454], [-1.573, 2.55, 0.454], [-1.573, 0.584, 0.454], [-11.009, 2.55, 0.454], [-11.009, 0.584, 0.454], [-7.864, 2.55, 0.454], [-7.864, 0.584, 0.454], [-1.573, 0.012, 2.27], [-1.573, 3.217, 2.27], [-11.009, 0.012, 2.27], [-11.009, 3.217, 2.27], [-7.864, 0.012, 2.27], [-7.864, 3.217, 2.27], [-4.718, 0.012, 2.27], [-4.718, 3.217, 2.27], [-3.145, 2.55, 3.178], [-3.145, 0.584, 3.178], [-12.582, 2.55, 3.178], [-12.582, 0.584, 3.178], [-9.436, 2.55, 3.178], [-9.436, 0.584, 3.178], [-6.291, 2.55, 3.178], [-6.291, 0.584, 3.178], [-12.582, 0.012, 4.994], [-12.582, 3.217, 4.994], [-9.436, 0.012, 4.994], [-9.436, 3.217, 4.994], [-6.291, 0.012, 4.994], [-6.291, 3.217, 4.994], [-3.145, 0.012, 4.994], [-3.145, 3.217, 4.994], [-1.575, 2.553, 5.913], [-1.572, 0.59, 5.892], [-11.006, 2.553, 5.913], [-11.009, 0.59, 5.892], [-7.871, 2.549, 5.896], [-7.866, 0.589, 5.89], [-4.711, 2.549, 5.896], [-4.716, 0.589, 5.891], [-11.01, 5.113, 7.702], [-1.571, 5.114, 7.703], [-7.869, 5.112, 7.706], [-4.713, 5.113, 7.707], [-4.693, 3.219, 7.707], [-7.889, 3.218, 7.706], [-11.002, 3.217, 7.739], [-1.579, 3.218, 7.739], [-12.581, 0.594, 8.59], [-6.291, 0.596, 8.576], [-6.291, 2.541, 8.548], [-9.447, 0.593, 8.601], [-3.134, 0.594, 8.602], [0.0, 2.553, 8.645], [-9.432, 2.553, 8.671], [-3.149, 2.555, 8.67], [-6.291, 3.254, 10.308], [-12.58, 5.108, 10.389], [-9.479, 5.123, 10.41], [-3.102, 5.128, 10.412], [-6.291, 5.129, 10.412], [0.001, 3.22, 10.461], [-9.415, 3.224, 10.538], [-3.168, 3.228, 10.538], [-4.696, 0.616, 11.248], [-7.887, 0.613, 11.249], [-1.55, 0.581, 11.342], [-11.029, 0.575, 11.342], [-7.755, 2.554, 11.354], [-4.828, 2.555, 11.353], [-11.016, 2.533, 11.437], [-1.566, 2.54, 11.432], [-0.004, 0.284, 13.475], [-6.295, 2.894, 13.446], [-8.543, 0.152, 13.494], [-4.058, 0.147, 13.498], [-11.17, 2.862, 13.902], [-1.405, 2.859, 13.898], [-8.548, 2.713, 14.897], [-4.039, 2.71, 14.893], [-6.295, 3.852, 16.08], [-2.122, 3.828, 16.323], [-10.458, 3.885, 16.307], [-6.287, 1.344, 15.684], [-10.553, 1.388, 16.057], [-2.042, 1.328, 16.0], [-0.009, 0.109, 16.924], [-4.245, 0.236, 16.861], [-8.333, 0.253, 16.856], [-0.002, 2.692, 18.594], [-4.22, 2.737, 18.553], [-8.366, 2.739, 18.553], [-10.463, 0.266, 18.592], [-2.131, 0.146, 18.6], [-6.29, 0.202, 18.547], [-0.01, 0.168, 20.232], [-4.212, 0.193, 20.225], [-8.374, 0.186, 20.216], [-10.476, 3.814, 20.858], [-2.112, 4.202, 21.357], [-6.299, 3.847, 20.924], [-10.486, 1.27, 21.313], [-2.105, 1.653, 20.876], [-6.295, 1.299, 21.322], [0.003, 2.75, 21.997], [-4.2, 2.734, 22.003], [-8.4, 2.729, 22.005], [-0.005, 0.187, 23.652], [-4.21, 0.161, 23.656], [-8.39, 0.179, 23.653], [-10.498, 2.694, 23.658], [-2.101, 2.696, 23.644], [-6.296, 2.823, 23.656], [-0.009, 2.74, 25.326], [-4.193, 2.693, 25.334], [-8.41, 2.741, 25.322]]}}], "notes_on_the_results": {"notes": ["the search could add or remove atoms at the chemical potentials given, as if from a reservoir, and the interface energy includes what that gained; had the two crystals been their only source, with pure elements left over or the alloy's proportions shifted, the same cells would give 1.90 J/m², or less if those elements reacted in turn"]}, "run_times": ["structure search with the learned potential PET-MAD, 3 runs (150 to 203 atoms): 740 to 1,181 s each on 16 vCPUs (AMD EPYC).", "r²SCAN relaxation in our DFT code, 2 runs (150 to 203 atoms): 330 to 446 s each on 16 vCPUs (AMD EPYC).", "r²SCAN single point in our DFT code (150 atoms): 1,324 s on 16 vCPUs (AMD EPYC).", "r²SCAN single point in our DFT code (203 atoms): 284 s on 16 vCPUs (AMD EPYC)."]}